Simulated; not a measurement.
{"formula": "Na2PuBr2Cl4", "space_group": "C2/m", "property": "electric field gradients and quadrupole couplings", "method": {"name": "r²SCAN+U (U = 1 eV on Pu)", "program": "dft", "known_error": "In our tests on 74 crystals, none a known magnet or with a U, 83 quadrupole couplings lay typically 10% from the measured ones, but small ones can be far off, and in four salts with nearly degenerate d orbitals Fe's Mössbauer splittings were mostly 1.6 to 3 times too large."}, "notes": ["The gradients are for atoms at rest. Vzz is the tensor's principal value of largest size. A coupling is the size of eQVzz/h, for the isotope's tabulated quadrupole moment Q (Stone, IAEA, INDC(NDS)-0833, 2021).", "Spin–orbit coupling is left out, which can move the gradients at and beside Pu. In our tests it moved some heavy elements' by next to nothing, and Bi's in Bi₂Se₃ by over half.", "The gradients are those of the magnetic state, whose order, uneven filling of the orbitals or slight distortion can give a site a gradient or an asymmetry that the structure's symmetry forbids. Where it makes a site's atoms differ, the largest is given. An NQR line leaves out the hyperfine field of that order, which would split it.", "The remaining notes are on the crystal's structure and ground state.", "r²SCAN+U can choose the wrong magnetic order, or give one to a crystal that really has none."], "caution": "Some of these results are doubtful; see the notes after them.", "values": {"sites": {"Na": {"Vzz_1e21_V_per_m2": 0.147, "asymmetry": 0.87, "isotope": "23Na", "quadrupole_coupling_size_MHz": 0.37, "highest_NQR_line_MHz": 0.207}, "Pu": {"Vzz_1e21_V_per_m2": null}, "Br": {"Vzz_1e21_V_per_m2": 14.8, "asymmetry": 0.52, "isotope": "79Br", "quadrupole_coupling_size_MHz": 111, "highest_NQR_line_MHz": 57.7}, "Cl": {"Vzz_1e21_V_per_m2": 4.88, "asymmetry": 0.31, "Vzz_axis": "towards a neighbouring Pu", "isotope": "35Cl", "quadrupole_coupling_size_MHz": 9.64, "highest_NQR_line_MHz": 4.9}}}, "structure": {"cell": {"a": 12.325, "b": 7.49, "c": 6.783, "beta": 119.12}, "sites": [["Na", "4i", 0.252, 0, 0.6502], ["Pu", "2a", 0, 0, 0], ["Br", "4i", 0.2396, 0, 0.0698], ["Cl", "8j", 0.0779, 0.2384, 0.3228]], "relaxed_in": "r²SCAN+U (U = 1 eV on Pu)", "starting_structure": "a calculated one, made by putting other elements into a structure from the Materials Project or the Crystallography Open Database and relaxing it with the learned potential PET-OMat"}, "ground_state": {"method": "r²SCAN+U", "program": "dft", "energy_above_hull_meV_per_atom": 36, "magnetic_order": "ferromagnetic", "kind_of_order_is_decided_in_this_method": false}, "notes_on_the_results": {"notes": ["In 10²¹ V/m², Vzz comes out as −31.4 (asymmetry 0.35) at Pu. That isn't given as a value, since the f shell may be partly filled, and this calculation can't be relied on for which of its orbitals are filled.", "By Löwdin's projections, Cl's p orbital along the axis of Vzz holds 1.75 electrons, and the two across it 1.86 each on average. These counts move charge from anions to cations, so they compare only between sites with like neighbours, and to about 0.03 electron. In our tests an imbalance of under 0.2 electron followed the gradient poorly.", "Where the asymmetry is near 1, Vzz's sign and axis say little.", "The remaining notes are on the crystal's structure and ground state.", "The ground state's moments on plutonium are the spins alone, without the orbital moments that spin–orbit coupling brings. The real moments on plutonium, and their order, may be quite different, or they may vanish.", "The magnetic order is undecided, since the lowest states are too close to rank with confidence.", "The gap depends on the order: in r²SCAN+U and on the same k-points, another state, with opposed spins and no net moment, has a gap that is 0.10 eV wider.", "The electrons with a U may settle in several states, and this is the lowest that a search found in this cell."]}, "run_times": {"this_property": ["r²SCAN+U single point with electric field gradients (9 atoms, 144 k-points, spin-polarised): 32 s on 16 vCPUs (Intel Xeon).", "r²SCAN+U single point (9 atoms, 144 k-points, spin-polarised): 39 s on 16 vCPUs (Intel Xeon).", "Together these used 19 vCPU-minutes."]}}